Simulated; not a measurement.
{"step": "CH3CHCH3* → CH3CHCH2* + H*", "face": "γ-TiAl(110)", "about": "Part of a network of reactions for the thermal atomic layer deposition of TiAl on itself. The slab was cut from the crystal at rev-vdW-DF2's lattice (a = 2.808, c = 4.064 Å), and is 8.4 Å thick, with its lowest 57% of atoms held and Al outermost. Its indices are those of the usual four-atom cell, whose a is √2 times that one. In rev-vdW-DF2 it had the lowest surface energy, by only 1 to 3%, of 8 endings of 5 low-index faces that aren't polar, each in its smallest cell, at chemical potentials midway between those of the film's equilibria with its two neighbouring solids. In rev-vdW-DF2's tests of this slab with Cl, CO and an adatom, a finer k-mesh than the energies' moved an energy of adsorption by up to 0.02 eV (1.3%), a wider cell (where the site was the same) by 0.02 eV (1.4%), and more held layers by 0.09 eV (6.0%), where the percentages are of those energies' mean size. The film is taken to be this form of the crystal, though it may grow in another, or be amorphous. The clean slab has no moment in rev-vdW-DF2, but r²SCAN+rVV10 has a magnetic state that is 5 meV an atom lower, which isn't used.", "method": "Plane-wave PAW DFT in our DFT code. rev-vdW-DF2 made the structures and vibrations, from starts that learned potentials proposed, and r²SCAN+rVV10, optB88-vdW and RPBE are single points on those structures. optB88-vdW is close kin to rev-vdW-DF2, so their agreement shows little, and RPBE has no dispersion, so it binds large fragments too weakly. A star marks what is adsorbed. Each fragment is alone in its cell on a clean face, where a film that grows is crowded and rough. Energies are electronic, with no zero-point energy unless they say so. The slab is Al48Ti36, with its lowest 48 atoms held, in a cell of 1.37 nm² by 25 Å, with a dipole correction. Its k-mesh is 2×2 shifted for structures and 3×3 for energies, which are extrapolated from a Gaussian smearing of 0.2 eV. Each energy had a search for lower electronic states. rev-vdW-DF2's also tested for a magnet, and the other methods have spin only where it found one. Wavenumbers are with the slab held still, so by the reduced mass the stretch of a bond to one of its atoms is too low, by up to about half where that atom is much the lighter. Reactants and products are each at their lowest found, and apart, from runs that aren't among those timed here. Atoms count as bonded within 1.22 times the sum of their covalent radii plus 0.1 Å, and hollows of different stacking aren't told apart.", "search": "The learned potential PET-MAD began 18 scans and 40 guesses with the bonds half made, and refined the lowest, which it also tried at 24 other places. Another learned potential climbed from 32 copies of the lowest tops. DFT tried 2 of the lowest paths, and a lower one may exist. Moves between sites and conformers are taken to be faster than the step. One calculator jumped between all these structures, which is the likely cause of any warning on its trajectory's energy.", "known_errors": ["Against 15 barriers of small molecules on Ru, Rh, Ir and NiAl, derived from measurements (three are those of functionals that match molecular beams, one of them RPBE), the mean absolute error was 0.41 eV (46% of the mean size) in rev-vdW-DF2, 0.50 (55%) in r²SCAN+rVV10, 0.35 (39%) in optB88-vdW and 0.16 (18%) in RPBE. On average rev-vdW-DF2 put the 7 from the gas 0.56 eV (77%) too low, the 5 splittings on the surface 0.29 eV (31%) too low and the 3 recombinations 0.28 eV (22%) too high. In rev-vdW-DF2, 29 differences between them of over 0.2 eV (0.87 on average) were 58% off, and 86% had the right sign. So rev-vdW-DF2 missed our pass mark (0.2 eV and 25%, with differences under 50% off and 85% right in sign). RPBE met it. Trends between faces are barely tested. No measured case had a halogen, a precursor or a large ligand, or was on Mo or a silicide.", "A random 162 steps were searched again on PET-MAD alone, about three times as hard and from another seed. In rev-vdW-DF2 its top was over 0.1 eV lower (about 14% of a typical barrier) in 24, and that much higher in 11. Only 10 of the lower ones were converged saddles that lead to the products, and those were at most 0.5 eV lower.", "As a test of the program alone, VASP made r²SCAN+rVV10 single points on the same structures for 1099 steps of smaller fragments without spin. Its barriers differed from our DFT code's by a mean 0.004 eV (0.6% of their mean size), and by at most 0.03."], "outcome": "The top is a saddle that was converged on DFT's forces, with a negative curvature along its mode. DFT relaxations from its two sides gave the structures before and after it. Those could stop at 0.05 eV/Å, so either may be a shelf and no true minimum.", "top_above_the_reactants_eV": {"rev-vdW-DF2": 0.96, "r²SCAN+rVV10": 0.97, "optB88-vdW": 1.01, "RPBE": 1.13, "range": "0.17 eV, 17% of their mean size (0.05 eV without RPBE)"}, "reaction_energy_eV": {"rev-vdW-DF2": 0.02, "r²SCAN+rVV10": -0.02, "optB88-vdW": 0.05, "RPBE": 0.1, "range": "0.12 eV, of values near zero (0.07 eV without RPBE)", "signs": "too near zero to tell"}, "rates": {"about": "By transition-state theory, at kT/h over the highest in free energy of the top and the two sides, with no tunnelling, diffusion or count of equivalent paths. Where two fragments meet, a constant is per site, and is to be multiplied by both coverages. The adsorbate's atoms vibrate harmonically on a rigid slab, with imaginary modes and those under 50 cm⁻¹ raised to that, which understates the entropy of what is loosely bound.", "°C": [200, 300, 400], "forward": {"rev-vdW-DF2_zero_point_change_to_the_top_eV": -0.16, "rev-vdW-DF2_prefactor_over_the_top_at_300_°C_per_s": "2.9e+12", "log10_rate_constant_per_s": {"rev-vdW-DF2": [3.9, 5.5, 6.6], "r²SCAN+rVV10": [3.8, 5.3, 6.5], "optB88-vdW": [3.3, 5.0, 6.1], "RPBE": [2.1, 4.0, 5.3], "range": [1.8, 1.5, 1.3], "range_without_RPBE": [0.6, 0.5, 0.5]}}, "backward": {"rev-vdW-DF2_zero_point_change_to_the_top_eV": -0.04, "rev-vdW-DF2_prefactor_over_the_top_at_300_°C_per_s": "5.1e+11", "log10_rate_constant_per_s": {"rev-vdW-DF2": [2.2, 3.8, 5.0], "r²SCAN+rVV10": [1.6, 3.4, 4.6], "optB88-vdW": [1.9, 3.6, 4.8], "RPBE": [1.1, 3.0, 4.3], "range": [1.1, 0.8, 0.7], "range_without_RPBE": [0.6, 0.4, 0.4]}}}, "in_rev-vdW-DF2": {"apart": {"CH3CHCH3*": "C to 1 Al", "CH3CHCH2*": "no bond to the slab", "H*": "H to 1 Al and 2 Ti"}, "along_the_path": {"before": {"eV_against_the_top_on_the_structures_mesh": -0.96, "parting_C1–H2_Å": 1.1, "bonded": "C to 1 Al"}, "top": {"eV_against_the_top_on_the_structures_mesh": 0.0, "parting_C1–H2_Å": 1.47, "bonded": "C to 1 Al (×2); H to 1 Al"}, "after": {"eV_against_the_top_on_the_structures_mesh": -0.97, "parting_C1–H2_Å": 2.87, "bonded": "H to 1 Al and 2 Ti"}}, "at_the_top": {"bonds_to_the_slab_Å": {"C1–Al(s)": [2.43], "H2–Al(s)": [2.0], "C5–Al(s)": [2.08]}, "own_bonds_Å": {"C1–C5": 1.44, "C5–C7": 1.52}, "bader_charge_e": -0.87, "bader_charges_e": {"C1": -0.12, "C5": -0.46, "C7": 0.04}, "work_function_eV": {"clean": 4.29, "with_it": 4.02}, "largest_move_of_a_slab_atom_Å": 0.56, "wavenumbers_cm-1": "946i 57 82 112 189 203 285 387 442 519 805 876 911 975 1025 1084 1141 1175 1236 1331 1358 1405 1422 1444 2901 2948 2980 2989 2999 3068", "structure_Å": "C1 0.00 0.00 2.00; H2 -0.21 0.05 0.54; H3 -0.55 -0.94 2.10; H4 -0.62 0.89 2.16; C5 1.39 0.05 2.40; H6 1.79 -0.90 2.76; C7 1.89 1.27 3.16; H8 2.98 1.36 3.11; H9 1.60 1.22 4.22; H10 1.46 2.20 2.75; Al(s) 1.78 0.04 0.36"}}, "run_times": ["a search for a fragment's poses with the learned potential PET-MAD (94 atoms): 394 s on 16 vCPUs (AMD EPYC).", "a search for a step's saddles with the learned potential PET-MAD (94 atoms): 1,743 s on 16 vCPUs (Intel Xeon).", "rev-vdW-DF2 search for a saddle and its ends in our DFT code, with the learned potential PET-MAD choosing the steps (94 atoms): 668 s on 16 vCPUs (AMD EPYC).", "rev-vdW-DF2 relaxation of a slab in our DFT code (84 atoms): 24 s on 16 vCPUs (AMD EPYC).", "rev-vdW-DF2 single point on a slab in our DFT code, with a search for lower electronic states, 3 runs (84 to 94 atoms): 22 to 894 s each on 16 vCPUs (AMD EPYC, Intel Xeon).", "r²SCAN+rVV10 single point on a slab in our DFT code, with a search for lower electronic states, 2 runs (84 to 94 atoms): 85 to 290 s each on 16 vCPUs (AMD EPYC, Intel Xeon).", "optB88-vdW single point on a slab in our DFT code, with a search for lower electronic states, 2 runs (84 to 94 atoms): 35 to 223 s each on 16 vCPUs (AMD EPYC, Intel Xeon).", "RPBE single point on a slab in our DFT code, with a search for lower electronic states, 2 runs (84 to 94 atoms): 26 to 114 s each on 16 vCPUs (AMD EPYC, Intel Xeon).", "searches for saddles and their ends with a learned potential, and not DFT (94 atoms): 21 s on one shared H100.", "rev-vdW-DF2 force constants of an adsorbate by finite differences in our DFT code, 2 runs (94 atoms): 377 to 655 s each on 16 vCPUs (AMD EPYC, Intel Xeon)."]}